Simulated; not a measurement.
{"formula": "SrPb2SnBr8", "space_group": "P2/m", "property": "orbital make-up of the electronic states", "method": {"name": "r²SCAN+rVV10, with Löwdin's projections of the states", "program": "our DFT code", "known_error": "In our tests on 61 crystals, our DFT code and VASP agreed within 0.05 eV on a centre and 1 point on a share nine times in ten, but another choice of orbitals often changes a share by 10 to 60% of itself, and typically moves a centre by 0.1 eV, or by 0.3 for an early metal's d and 0.7 for a metal's p."}, "notes": ["Our DFT code projects the states on free atoms' orbitals, made orthogonal by Löwdin's method, and our own script averages over energy, so counts and shares are approximate.", "A shell's centre is the mean energy of the middle 80% of its filled states, over all its element's atoms, and its marks are the means around their 10% and 90% points. Its count includes its share of the bonds, so a formally empty shell has one too.", "Energies are from the valence-band top, and states are counted down to −17 eV. A shell may have gaps between its marks, so its centre is a mean and needn't be a level. Weight in a distant band can pull a mark far out, and the centre too.", "The shares of the highest filled and the lowest empty state are means over any states that are degenerate with them. Those within 0.3 eV can differ, since a flatter band nearby can outweigh that state.", "The rest of the states lies in shells that aren't named, such as most elements' outer s, or in no orbital, as between the atoms. Most metals' empty p shells aren't projected on, so their neighbours' counts and shares take in part of that weight.", "The empty d shell of Sr is projected on for the shares, and not for the counts.", "The d shell of Sr is wide enough to take in part of the neighbours' states, so its weight in the filled states can be too high.", "These states are calculated without spin–orbit coupling, which would split Br 4p, Pb 6p and Sn 5p.", "The remaining notes are on the crystal's structure and ground state.", "Without spin–orbit coupling, the gap in r²SCAN+rVV10 of a halide of Tl or Pb is typically about 10% too narrow.", "With spin–orbit coupling a gap in r²SCAN+rVV10 is usually too narrow, so it needn't be nearer the real one than the gap without."], "values": {"filled_shells": {"Pb 6s": {"electrons_per_atom": 2.0, "centre_eV": -7.09, "lower_mark_eV": -8.4, "upper_mark_eV": -1.3}, "Pb 6p": {"electrons_per_atom": 1.3, "centre_eV": null, "lower_mark_eV": null, "upper_mark_eV": -2.4}, "Sn 5s": {"electrons_per_atom": 1.9, "centre_eV": -5.04, "lower_mark_eV": -7.4, "upper_mark_eV": -0.4}, "Sn 5p": {"electrons_per_atom": 1.4, "centre_eV": null, "lower_mark_eV": null, "upper_mark_eV": -2.5}, "Br 4p": {"electrons_per_atom": 5.5, "centre_eV": -2.32, "lower_mark_eV": -3.7, "upper_mark_eV": -1.3}}, "shares_within_0.3_eV_of_the_valence_band_top_percent": {"Br 4p": 65, "Sn 5s": 25, "Pb 6s": 5, "Sr 4d": 2, "Pb 6p": 1, "the rest": 2}, "shares_within_0.3_eV_of_the_conduction_band_bottom_percent": {"Pb 6p": 53, "Sn 5p": 26, "Br 4p": 8, "Sr 4d": 1, "the rest": 12}, "shares_of_the_highest_filled_state_percent": {"Br 4p": 67, "Sn 5s": 23, "Pb 6s": 7, "Pb 6p": 1, "the rest": 1}, "shares_of_the_lowest_empty_state_percent": {"Pb 6p": 67, "Sn 5p": 15, "Br 4p": 4, "Sr 4d": 1, "the rest": 13}}, "structure": {"cell": {"a": 6.804, "b": 8.979, "c": 7.061, "beta": 90.19}, "sites": [["Sr", "1a", 0, 0, 0], ["Pb", "2l", 0.5, 0.2529, 0.5], ["Sn", "1b", 0, 0.5, 0], ["Br", "2m", 0.2473, 0, 0.643], ["Br", "2n", 0.2423, 0.5, 0.6509], ["Br", "4o", 0.2518, 0.2554, 0.1444]], "relaxed_in": "r²SCAN+rVV10", "starting_structure": "a calculated one from the Alexandria database"}, "ground_state": {"method": "r²SCAN+rVV10", "program": "our DFT code", "energy_above_hull_meV_per_atom": 51, "magnetic_order": "none"}, "notes_on_the_results": {"notes": ["Part of Pb 6p lies far down, among the s bands, which pull its lower mark down to −14.6 eV, and can pull its centre too, which comes out at −4.46 eV, so neither is given as a value.", "Part of Sn 5p lies far down, among the s bands, which pull its lower mark down to −14.4 eV, and can pull its centre too, which comes out at −4.41 eV, so neither is given as a value."]}, "run_times": {"this_property": ["Our DFT code, r²SCAN+rVV10 single point with density of states, 2 runs (12 atoms, 48 k-points, 448-point k-mesh for the density of states): 47 s each on 16 vCPUs (Intel Xeon).", "Of these, the runs added for the analysis of the shells (methods run: r²SCAN+rVV10) used 13 vCPU-minutes.", "Of these, the runs added for the analysis of the band edges (methods run: r²SCAN+rVV10) used 13 vCPU-minutes.", "A calculation may also rest on runs that weren't added for it."]}}